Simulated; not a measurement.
{"material": "amorphous La₉₀Zr₁₀ oxynitride with 39% N", "nominal_atomic_percent": {"La": 39.18, "N": 22.02, "O": 34.44, "Zr": 4.35}, "how_its_cells_were_made": "The learned potential PET-MAD-S 1.6 cooled 6 melts of about 101 atoms (starting temperature 3800 to 4100 K) at 83 to 270 K/ps, with its pressure corrected to DFT's, to 45% of their starting temperature, and then to 300 K in a few ps. VASP, in r²SCAN+rVV10 without spin, then relaxed each glass's atoms and volume at 0 K. Springs kept the hot anions from pairing. So fast a quench leaves more disorder than a real glass has, and the composition may really crystallise or unmix.", "cell": "Number 6 of 6. One cell's values scatter about the glass's.", "atoms_in_the_cell": {"La": 41, "N": 23, "O": 35, "Zr": 4}, "structure": {"method": "A learned potential's quench, last relaxed in r²SCAN+rVV10 by our DFT code.", "cubic_cell_side_angstrom": 12.389, "positions_angstrom": {"La": [[5.78, 3.46, 10.13], [6.03, 10.18, 4.79], [5.2, 6.43, 10.77], [0.82, 11.33, 2.76], [2.22, 6.49, 8.19], [7.5, 4.49, 1.09], [10.35, 0.17, 9.07], [3.55, 0.83, 4.78], [1.99, 7.91, 2.39], [12.29, 9.47, 8.32], [4.0, 10.14, 8.42], [1.14, 12.36, 11.15], [8.2, 3.65, 7.71], [7.78, 1.06, 11.48], [11.55, 5.27, 1.85], [8.88, 5.38, 4.48], [10.7, 3.0, 10.83], [10.62, 11.22, 0.05], [2.79, 9.09, 11.42], [1.9, 4.31, 4.34], [4.56, 2.09, 1.25], [6.69, 9.66, 10.88], [8.83, 6.13, 10.44], [10.35, 1.79, 1.9], [11.62, 2.26, 5.46], [11.68, 7.72, 4.88], [6.9, 0.21, 7.73], [11.33, 5.49, 7.73], [5.36, 4.55, 3.98], [9.04, 8.52, 7.46], [5.47, 7.79, 2.04], [3.97, 11.04, 1.62], [12.11, 7.06, 11.1], [1.65, 3.31, 10.2], [9.83, 11.49, 5.64], [3.04, 5.17, 0.75], [8.86, 7.74, 1.42], [5.84, 6.66, 7.19], [2.5, 9.4, 5.65], [3.43, 2.99, 7.43], [7.46, 1.18, 3.55]], "N": [[5.27, 1.87, 8.51], [10.44, 7.41, 9.15], [12.23, 0.41, 1.33], [8.46, 0.24, 1.54], [5.76, 10.06, 0.52], [12.34, 1.68, 9.41], [3.11, 11.26, 10.66], [5.86, 11.42, 9.45], [6.92, 5.57, 9.01], [10.22, 6.32, 0.08], [1.63, 10.87, 7.52], [6.34, 3.03, 2.55], [1.62, 9.99, 1.07], [2.7, 3.45, 2.22], [8.42, 1.59, 8.94], [1.65, 1.52, 6.07], [10.11, 0.75, 11.45], [4.85, 8.48, 9.92], [4.09, 3.03, 5.19], [5.34, 1.48, 11.52], [4.0, 9.31, 3.33], [3.61, 4.7, 9.4], [5.83, 11.99, 2.87]], "O": [[0.35, 5.24, 9.78], [9.01, 10.98, 7.8], [10.05, 3.85, 6.18], [12.08, 3.28, 0.48], [8.67, 9.91, 0.21], [7.2, 6.19, 2.78], [9.92, 6.7, 6.17], [6.9, 8.52, 6.49], [3.88, 7.4, 0.36], [8.33, 3.32, 11.62], [2.16, 2.0, 12.14], [10.74, 9.46, 6.16], [5.17, 4.37, 0.05], [0.76, 7.83, 6.79], [0.08, 2.96, 3.31], [10.22, 6.91, 3.15], [10.14, 1.01, 4.19], [11.46, 0.3, 6.86], [4.39, 11.16, 6.1], [11.76, 10.83, 10.36], [3.74, 7.89, 6.94], [7.54, 12.01, 5.4], [3.81, 6.11, 2.88], [0.69, 6.18, 3.61], [9.5, 3.99, 2.53], [1.0, 6.44, 0.61], [2.59, 1.23, 9.06], [7.12, 7.05, 12.14], [6.92, 5.0, 5.81], [1.37, 4.73, 6.79], [2.55, 0.58, 2.56], [0.81, 9.27, 3.99], [1.4, 8.2, 9.71], [7.5, 9.35, 2.95], [9.84, 4.43, 9.12]], "Zr": [[7.29, 10.88, 1.66], [4.43, 0.47, 10.02], [1.09, 0.48, 7.7], [1.17, 2.16, 1.58]]}}, "density": {"method": "The volume that VASP's r²SCAN+rVV10 gave after the learned potential's quench.", "known_error": "It was 4% from the measured density (root mean square) in 45 oxide glasses and dense films.", "g_per_cm3": 6.06}, "thermal_conductivity": {"method": "Calculated by the harmonic theory of Allen and Feldman, in r²SCAN+rVV10 without spin, by our plane-wave PAW DFT code. That relaxed the cell's atoms again at its volume, to 0.003 eV/Å, and found its force constants by perturbation theory, at 500 eV and Γ. They were interpolated to 4×4×4 wavevectors, with the long-ranged forces of the Born charges. A mode's diffusivity sums its couplings to the others by the heat flux, and we gave that sum's delta function a Gaussian's standard deviation of 0.73 meV, which is four spacings of the lower half of the modes. The modes have Bose–Einstein statistics, and the structure is frozen at every temperature. Anharmonicity, the long free paths of sound waves, any electrons' heat and a film's interfaces are left out.", "known_error": "It usually reads low, and it failed its check on films. For about 55 bulk oxide glasses at room temperature, it gave a median 0.8 of the measured value, and 0.65 to 1.1 for eight in ten. About a quarter of those were measured as diffusivities, which we multiplied by our own heat capacities. For 19 oxide and nitride films the median was 0.8 too, but that range was 0.5 to 1.6, and it predicted the changes between one laboratory's films no better than assuming none. In–Zn and In–Ga–Zn oxides read 0.45 to 0.75, and no oxide of Hf or Zr could be checked. Other temperatures are nearly unchecked, and the cold values can be much lower still, as Si₃N₄'s was at 100 K.", "cautions": ["Some of these results are doubtful; see the notes after them."], "at_300_k_w_per_m_k": 0.688, "along_x_y_and_z_at_300_k_w_per_m_k": [0.709, 0.675, 0.679], "by_temperature_w_per_m_k": {"100 K": 0.427, "150 K": 0.542, "200 K": 0.613, "250 K": 0.659, "300 K": 0.688, "400 K": 0.722, "500 K": 0.739, "600 K": 0.749}, "notes_on_the_results": {"cautions": ["In this cell, the Bragg reflections are near or over our limit for a glass, so there may be some crystalline order."]}}, "dielectric_response": {"method": "Perturbation theory in r²SCAN+rVV10 by our DFT code, on a shifted 2×2×2 mesh, with the ions' part from the harmonic modes at Γ. One soft mode can dominate that part in a cell.", "known_error": "These weren't themselves checked against measurements. In 356 oxide cells both constants were a median 2% above those of a method in VASP, whose static constant erred by about 25% against measured oxides. That one was 1.6 to 1.8 times too high for five of nine films with much La or Zr, and only 0.4 to 0.6 of the four highest measured constants, those of Nb₂O₅, SrTa₂O₆, LaLuO₃ and a bismuth borate.", "electronic_dielectric_constant": 5.67, "static_dielectric_constant": 30.8, "mean_born_charges_e": {"La": 3.96, "N": -3.49, "O": -2.82, "Zr": 4.11}}, "notes_on_the_results": {"remarks": ["2 of the 6 melts showed Bragg peaks at first, and ended amorphous only when cooled again, faster."]}, "run_times": ["r²SCAN+rVV10 relaxation, perturbation theory with a field and Allen–Feldman sums in our DFT code (103 atoms): 868 s on 16 vCPUs (AMD EPYC)."]}